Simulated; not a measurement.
{"title": "Co-reactant's ligand exchange, on α-cristobalite SiO₂(101) with 4.9 single silanols per nm²: first TaCl₅ binds at O–H and loses Cl as HCl; and in this step NH₃ replaces the grafted group's Cl with NH₂, releasing HCl", "sort": "co-reactant's ligand exchange", "process": "Steps of this sort occur in a co-reactant's half-cycle of atomic layer deposition. These molecules and this surface are one of many combinations that were calculated for comparison, and need not be a working process.", "equation": "O–TaCl₄* + NH₃ → O–TaCl₃(NH₂)* + HCl", "notation": "A star marks what is bound to the surface. The atoms before a grafted atom count the surface's hydrogens that its ligands have taken, and it may be bonded to more.", "surface": "α-cristobalite SiO₂(101) with 4.9 single silanols per nm², carrying the product of O–H* + TaCl₅ → O–TaCl₄* + HCl. Its Ta atom is bonded to one O and one OH of the face's own", "molecules": ["TaCl₅, tantalum pentachloride", "NH₃, ammonia", "HCl, hydrogen chloride"], "series": [{"series": "on several surfaces: first TaCl₅ binds at X–H and loses Cl as HCl; and in this step NH₃ replaces the grafted group's Cl with NH₂, releasing HCl", "what_changes": "the surface", "here": "α-cristobalite SiO₂(101) with 4.9 single silanols per nm²"}, {"series": "on α-cristobalite SiO₂(101) with 4.9 single silanols per nm²: first MCl₅ binds at O–H and loses Cl as HCl; and in this step NH₃ replaces the grafted group's Cl with NH₂, releasing HCl", "what_changes": "the central atom M", "here": "Ta"}, {"series": "on α-cristobalite SiO₂(101) with 4.9 single silanols per nm²: first TaL₅ binds at O–H and loses L as HL; and in this step NH₃ replaces the grafted group's L with NH₂, releasing HL", "what_changes": "the ligand L", "here": "Cl"}, {"series": "on α-cristobalite SiO₂(101) with 4.9 single silanols per nm²: first TaCl₅ binds at O–H and loses Cl as HCl; and in this step HY replaces the grafted group's Cl with Y, releasing HCl", "what_changes": "the molecule HY", "here": "NH₃"}], "method": {"slab": "The slab was cut from the bulk crystal, with two sheets of tetrahedra. Its lowest layers are held at the bulk's places, and their cut bonds are capped with H. Its top was annealed with the learned potential PET-MAD-S 1.6, and r²SCAN+rVV10 then chose among several forms. The cell has r²SCAN+rVV10's own lattice constants. For this record DFT relaxed all but the 40 held atoms of the slab's 116 (TaSi₃₂H₁₅O₆₄Cl₄), in a periodic cell of 12.86 by 12.86 Å at 99° (1.63 nm²) that is 25 Å high.", "dft": "Plane-wave PAW DFT in our DFT code, with a cutoff of 540 eV (around which the plane waves fade out), the Γ point alone, Gaussian smearing of 0.01 eV and a dipole correction. Each gas is one molecule in a box, at the same cutoff. Structures were converged on r²SCAN+rVV10's own forces, to 0.03 eV/Å unless a doubt says otherwise, by our optimiser, in which a learned potential only chooses the next point. Each energy is then a single point with a search for lower electronic states, magnetic ones included. The values in HSE06-D3(BJ), rev-vdW-DF2, RPBE and ωB97M-V are such single points on r²SCAN+rVV10's structures, and not those methods' own minima or saddles. RPBE has no dispersion term, so can put a state that dispersion binds, as it does a large adsorbed molecule, far too high.", "search": "Paths were searched with the potential PET-MAD (PET-MAD-S 1.6, learned from r²SCAN without spin), with D3(BJ) added. From 12 choices of reacting atoms it relaxed 224 poses with the bonds half made, tried to climb from 32 of them to saddles, and drove the bonds from 20 other starts, and found 20 paths, repeats included. The choices were of these sorts: at the grafted Ta, with the molecule's hydrogen going straight to the Cl; at the grafted Ta, with the molecule's proton passed on by an OH bonded to one Si; at the grafted Ta, with the molecule's proton passed on by an OH bonded to one Si and one Ta. A second learned potential made 190 further searches for saddles and relaxed 200 poses of the adsorbed gas. 8 of the lowest paths were then tried in DFT. The record gives one that runs downhill from the gas if there is one, and otherwise the lowest, preferring those without side reactions. Each saddle has a negative curvature in DFT, and was followed down on both sides. A lower path, or another reaction altogether, may exist. Any barrier between the gas and the path's start wasn't searched for in DFT.", "zero_point_terms": "They are harmonic, from the vibrations of 13 atoms at and around the reacting bonds, with all the others held. Each is for r²SCAN+rVV10's own states, and needn't suit a method whose value is between others.", "warnings": "The optimiser's points go through the program's interface for dynamics, which can warn of a trajectory's energy whenever the search jumps to an unrelated structure. A real change of electronic state at a given structure shows against its single point, and is then listed as a doubt."}, "known_errors": ["This sort of step missed our check against measurements. Against 4 measured apparent activation energies, of silanes with silica's OH and of water with Al–CH₃, with zero-point terms added, r²SCAN+rVV10 was off by 0.27 eV on average (31% of their mean size), and too low in 2. On the same structures the error was 0.26 eV (30%) in HSE06-D3(BJ), 0.28 eV (33%) in rev-vdW-DF2, 0.48 eV (56%) in RPBE. Of 5 differences over 0.3 eV between those cases, r²SCAN+rVV10 had the right sign in 3, and was off by 0.45 eV (55%) on average. One reference was measured in supercritical CO₂, and one is our slope through two measured rates. No barrier of a metal precursor, or on a nitride, was checked. As a rough test of energies, one molecule's ligand exchanges in r²SCAN+rVV10 released this share of a whole cycle's measured heat, which includes the film's condensation: 72% for Al₂O₃.", "In 97 random steps of this kind, searched with one potential, a second search with twice the tries found a path more than 0.1 eV lower, or one with no barrier, in 16, where barriers averaged 0.9 eV. Three slower ones hadn't ended, and neither search can find a mechanism that wasn't among its routes.", "On our structures, mostly of non-metals, VASP's single points repeated 133 of r²SCAN+rVV10's barriers to 0.008 eV on average (1% of their mean size), and 159 reaction energies to 0.012 eV (1%). A finer k-mesh moved such values by under 0.01 eV on average (under 1%), and by 0.17 eV at most.", "Energies are electronic ones, extrapolated to no smearing, with no zero-point, thermal or entropy terms and no spin–orbit coupling. They hold for this slab and coverage, and the slab's size wasn't varied for this case."], "reacting_bonds": {"site_and_mechanism": "at the grafted Ta, with the molecule's proton passed on by an OH bonded to one Si and one Ta", "bonds_to_form": ["Ta112–N117", "H118–O104", "H108–Cl115"], "bonds_to_break": ["N117–H118", "O104–H108"], "bonds_free_to_break_or_stay": ["Ta112–Cl115"]}, "outcome": "One saddle was found on the path. The path's largest rise is from the path's start to the products apart.", "values": [{"quantity": "barrier", "definition": "The energy of the saddle less that of the path's start.", "eV": {"r²SCAN+rVV10": 1.54, "HSE06-D3(BJ)": 1.57, "rev-vdW-DF2": 1.48, "RPBE": 1.51, "ωB97M-V": 1.64}, "agreement": "The slab's 4 methods with dispersion span 0.16 eV, or 10% of r²SCAN+rVV10's value.", "zero_point_term_to_add_eV": {"r²SCAN+rVV10": -0.18}}, {"quantity": "saddle's energy from the gas", "definition": "The energy of the saddle less that of the reactants apart. It's negative where the saddle lies below the gas's level.", "eV": {"r²SCAN+rVV10": 0.05, "HSE06-D3(BJ)": 0.03, "rev-vdW-DF2": 0.08, "RPBE": 0.34, "ωB97M-V": 0.16}, "agreement": "The slab's 4 methods with dispersion agree on the sign, and span 0.13 eV. RPBE, without dispersion, has the same sign as r²SCAN+rVV10.", "zero_point_term_to_add_eV": {"r²SCAN+rVV10": -0.06}}, {"quantity": "reverse barrier", "definition": "The energy of the saddle less that of the path's end.", "eV": {"r²SCAN+rVV10": 0.01, "HSE06-D3(BJ)": 0.02, "rev-vdW-DF2": 0.03, "RPBE": 0.06, "ωB97M-V": 0.04}, "agreement": "The slab's 4 methods with dispersion span 0.03 eV.", "zero_point_term_to_add_eV": {"r²SCAN+rVV10": -0.02}}, {"quantity": "largest rise", "definition": "Each method's own largest rise from one state to a later one, between the reactants and the products, among the states that it calculated. In r²SCAN+rVV10 it's from the path's start to the products apart.", "eV": {"r²SCAN+rVV10": 1.98, "HSE06-D3(BJ)": 1.93, "rev-vdW-DF2": 1.81, "RPBE": 1.51, "ωB97M-V": 1.9}, "agreement": "The slab's 4 methods with dispersion span 0.17 eV, or 9% of r²SCAN+rVV10's value.", "zero_point_term_to_add_eV": {"r²SCAN+rVV10": -0.23}}, {"quantity": "adsorption energy", "definition": "The energy of the path's start less that of the reactants apart. It's negative where the gas binds. The value includes a change of the surface's own, in which O104–Ta112 parted. Only places near the reacting sites were searched.", "eV": {"r²SCAN+rVV10": -1.49, "HSE06-D3(BJ)": -1.54, "rev-vdW-DF2": -1.4, "RPBE": -1.17, "ωB97M-V": -1.48}, "agreement": "The slab's 4 methods with dispersion agree on the sign, and span 0.14 eV, or 9% of r²SCAN+rVV10's value. RPBE, without dispersion, has the same sign as r²SCAN+rVV10.", "zero_point_term_to_add_eV": {"r²SCAN+rVV10": 0.12}}, {"quantity": "reaction energy", "definition": "The energy of the products apart less that of the reactants apart. It's negative where the step releases energy. The surface after was relaxed from this path's end, and may not be in its lowest form.", "eV": {"r²SCAN+rVV10": 0.49, "HSE06-D3(BJ)": 0.4, "rev-vdW-DF2": 0.4, "RPBE": 0.06, "ωB97M-V": 0.42}, "agreement": "The slab's 4 methods with dispersion agree on the sign, and span 0.09 eV, or 18% of r²SCAN+rVV10's value. RPBE, without dispersion, has the same sign as r²SCAN+rVV10.", "zero_point_term_to_add_eV": {"r²SCAN+rVV10": -0.11}}, {"quantity": "reaction energy to the lowest product found", "definition": "The same equation's energy, to the lowest product of a separate search over sites and conformers, which a learned potential proposed and DFT relaxed. No path to that product was calculated. This case's series take this value. Its route or site, before it relaxed: at the grafted Ta, with the molecule's proton passed on by an OH bonded to one Si. In it O105 is bonded to H118 and Si82; Ta112 is bonded to O98, N117, Cl116, Cl115, O104 and Cl114; N117 is bonded to H120, H119 and Ta112; H118 is bonded to O105. It's the lower of the two in r²SCAN+rVV10, but in RPBE the product of the plain reaction energy lies lower.", "eV": {"r²SCAN+rVV10": 0.37, "HSE06-D3(BJ)": 0.37, "rev-vdW-DF2": 0.36, "RPBE": 0.38, "ωB97M-V": 0.29}, "agreement": "The slab's 4 methods with dispersion agree on the sign, and span 0.08 eV, or 22% of r²SCAN+rVV10's value. RPBE, without dispersion, has the same sign as r²SCAN+rVV10."}, {"quantity": "reaction energy before anything leaves", "definition": "The energy of the path's end less that of the reactants apart.", "eV": {"r²SCAN+rVV10": 0.04, "HSE06-D3(BJ)": 0.02, "rev-vdW-DF2": 0.05, "RPBE": 0.28, "ωB97M-V": 0.11}, "agreement": "The slab's 4 methods with dispersion agree on the sign, and span 0.09 eV. RPBE, without dispersion, has the same sign as r²SCAN+rVV10.", "zero_point_term_to_add_eV": {"r²SCAN+rVV10": -0.04}}, {"quantity": "desorption energy of what leaves", "definition": "The energy of the products apart less that of the path's end. It includes the surface's relaxation afterwards, and no barrier to it was searched for.", "eV": {"r²SCAN+rVV10": 0.44, "HSE06-D3(BJ)": 0.38, "rev-vdW-DF2": 0.35, "RPBE": -0.22, "ωB97M-V": 0.31}, "agreement": "The slab's 4 methods with dispersion agree on the sign, and span 0.13 eV, or 30% of r²SCAN+rVV10's value. RPBE, without dispersion, has the opposite sign to r²SCAN+rVV10.", "zero_point_term_to_add_eV": {"r²SCAN+rVV10": -0.07}}], "rate_constants": {"about": "log₁₀ of rates in s⁻¹ over one saddle at one site, by harmonic transition-state theory. Each takes its method's energies, and r²SCAN+rVV10's quantum vibrations of the atoms that the zero-point terms cover, with those under 50 cm⁻¹ raised to that. The spread is that of the methods with dispersion. It isn't the whole error, since tunnelling, other paths, anharmonic motion and the other atoms' entropy are left out. None is given where a barrier is too low for the theory, or from a molecule that the method binds by under 3kT. They haven't been checked against measurements, and aren't rates of growth or etching.", "tables": [{"of": "From the gas over the saddle. It's for a free site and an ideal gas at 1 Torr, and holds while adsorbed molecules mostly desorb again. None is given where they would mostly fill the site. The products lie above this saddle, so the whole step can be far slower.", "rates": [{"celsius": 400, "log10_per_second": {"r²SCAN+rVV10": null, "HSE06-D3(BJ)": null, "rev-vdW-DF2": 2.1, "RPBE": 0.1, "ωB97M-V": null}}]}, {"of": "From the path's start over the saddle. The molecule can desorb instead, so this doesn't rank gases by how readily they react. The products lie above this saddle, so the whole step can be far slower.", "rates": [{"celsius": 100, "log10_per_second": {"r²SCAN+rVV10": -6.3, "HSE06-D3(BJ)": -6.6, "rev-vdW-DF2": -5.4, "RPBE": -5.8, "ωB97M-V": -7.5}, "spread_in_decades": 2.1}, {"celsius": 200, "log10_per_second": {"r²SCAN+rVV10": -2.4, "HSE06-D3(BJ)": -2.6, "rev-vdW-DF2": -1.7, "RPBE": -2.0, "ωB97M-V": -3.4}, "spread_in_decades": 1.7}, {"celsius": 300, "log10_per_second": {"r²SCAN+rVV10": 0.2, "HSE06-D3(BJ)": -0.1, "rev-vdW-DF2": 0.7, "RPBE": 0.5, "ωB97M-V": -0.6}, "spread_in_decades": 1.3}, {"celsius": 400, "log10_per_second": {"r²SCAN+rVV10": 2.0, "HSE06-D3(BJ)": 1.8, "rev-vdW-DF2": 2.4, "RPBE": 2.2, "ωB97M-V": 1.3}, "spread_in_decades": 1.1}]}]}, "states": {"about": "All of these are r²SCAN+rVV10's, unless a key names another method. An atom's number is its place in the cell, and a bonded neighbour is any atom within about 1.3 times the sum of the covalent radii, which at a saddle can be a mere contact. Energies count from the surface before the step, with any arriving gas far away. An imaginary wavenumber is from DFT's curvature along a direction that the optimiser's model gave, so its size is a lower limit. Stiff vibrations are the harmonic ones above 1300 cm⁻¹, of the atoms around the reacting bonds alone. A slab's gap and edges are those of the whole thin slab at its k-points, surface states and underside included, so they aren't the material's own. Where a molecule has no bound empty level, its LUMO is a state of its box. The dipole is the whole cell's, and is positive where its positive end is on top.", "in_order": [{"state": "the surface before the step", "is": "a minimum", "lengths_Å": {"H108–Cl115": 3.86, "O104–H108": 0.98, "Ta112–Cl115": 2.36}, "stiff_vibrations_per_cm": [3542], "bonded_neighbours_Å": {"O104": "H108 0.98, Si81 1.68, Ta112 2.34", "H108": "O104 0.98", "Ta112": "O98 1.90, O104 2.34, Cl113 2.26, Cl116 2.33, Cl115 2.36, Cl114 2.37", "Cl115": "Ta112 2.36"}, "bader_charges_e": {"O104": -1.45, "H108": 0.65, "Ta112": 2.75, "Cl115": -0.57}, "gap_eV": {"r²SCAN+rVV10": 3.36, "HSE06-D3(BJ)": 4.29}, "band_edges_from_the_vacuum_eV": {"r²SCAN+rVV10": {"highest_filled": -7.96, "lowest_empty": -4.6}, "HSE06-D3(BJ)": {"highest_filled": -8.59, "lowest_empty": -4.3}}, "dipole_e_Å": -0.39}, {"state": "the arriving gas", "is": "a molecule of NH₃", "lengths_Å": {"N117–H118": 1.01}, "stiff_vibrations_per_cm": [1670, 1671, 3475, 3592, 3594], "bonded_neighbours_Å": {"N117": "H120 1.01, H118 1.01, H119 1.01", "H118": "N117 1.01"}, "bader_charges_e": {"N117": -1.05, "H118": 0.35}, "homo_lumo_gap_eV": {"r²SCAN+rVV10": 6.23, "HSE06-D3(BJ)": 6.76}}, {"state": "the path's start", "is": "a minimum", "energy_eV": -1.49, "lengths_Å": {"Ta112–N117": 2.29, "H118–O104": 2.01, "H108–Cl115": 2.32, "N117–H118": 1.02, "O104–H108": 0.97, "Ta112–Cl115": 2.42}, "stiff_vibrations_per_cm": [1318, 1647, 1660, 3352, 3500, 3555, 3690], "bonded_neighbours_Å": {"O104": "H108 0.97, Si81 1.63", "H108": "O104 0.97", "Ta112": "O98 1.89, N117 2.29, Cl113 2.29, Cl114 2.32, Cl116 2.34, Cl115 2.42", "Cl115": "Ta112 2.42", "N117": "H119 1.02, H120 1.02, H118 1.02, Ta112 2.29", "H118": "N117 1.02"}, "bader_charges_e": {"O104": -1.45, "H108": 0.61, "Ta112": 2.76, "Cl115": -0.62, "N117": -1.17, "H118": 0.46, "sum over the atoms from the gas": 0.14}, "gap_eV": {"r²SCAN+rVV10": 3.6, "HSE06-D3(BJ)": 4.53}, "dipole_e_Å": -0.24, "other_bonds_since_the_reactants": "O104–Ta112 parted"}, {"state": "the saddle", "is": "a saddle", "energy_eV": 0.05, "lengths_Å": {"Ta112–N117": 1.98, "H118–O104": 0.97, "H108–Cl115": 1.52, "N117–H118": 2.68, "O104–H108": 1.25, "Ta112–Cl115": 2.69}, "angles_deg": {"H118–N117–Ta112": 115, "Cl115–Ta112–N117": 87, "N117–H118–O104": 119, "H108–O104–H118": 109, "O104–H108–Cl115": 179, "Ta112–Cl115–H108": 97}, "imaginary_wavenumber_per_cm": 36, "stiff_vibrations_per_cm": [1365, 1525, 3515, 3617, 3678], "bonded_neighbours_Å": {"O104": "H118 0.97, H108 1.25, Si81 1.69", "H108": "O104 1.25, Cl115 1.52", "Ta112": "O98 1.91, N117 1.98, Cl114 2.30, Cl116 2.33, Cl113 2.40, Cl115 2.69", "Cl115": "H108 1.52, Ta112 2.69", "N117": "H119 1.01, H120 1.01, Ta112 1.98", "H118": "O104 0.97"}, "bader_charges_e": {"O104": -1.38, "H108": 0.55, "Ta112": 2.75, "Cl115": -0.57, "N117": -1.25, "H118": 0.65}, "gap_eV": {"r²SCAN+rVV10": 3.86, "HSE06-D3(BJ)": 4.81}, "dipole_e_Å": -0.56, "other_bonds_since_the_reactants": "O104–Ta112 parted"}, {"state": "the path's end", "is": "a minimum", "energy_eV": 0.04, "lengths_Å": {"Ta112–N117": 1.97, "H118–O104": 0.97, "H108–Cl115": 1.39, "N117–H118": 2.95, "O104–H108": 1.45, "Ta112–Cl115": 2.79}, "stiff_vibrations_per_cm": [1528, 1641, 3514, 3617, 3731], "bonded_neighbours_Å": {"O104": "H118 0.97, Si81 1.66", "H108": "Cl115 1.39", "Ta112": "O98 1.91, N117 1.97, Cl114 2.29, Cl116 2.33, Cl113 2.40, Cl115 2.79", "Cl115": "H108 1.39, Ta112 2.79", "N117": "H119 1.01, H120 1.01, Ta112 1.97", "H118": "O104 0.97"}, "bader_charges_e": {"O104": -1.41, "H108": 0.49, "Ta112": 2.74, "Cl115": -0.49, "N117": -1.24, "H118": 0.64}, "gap_eV": {"r²SCAN+rVV10": 3.87, "HSE06-D3(BJ)": 4.83}, "dipole_e_Å": -0.47, "other_bonds_since_the_reactants": "O104–Ta112 parted"}, {"state": "the surface after the step", "is": "a minimum", "lengths_Å": {"Ta112–N117": 1.92, "H118–O104": 0.96, "N117–H118": 3.65}, "stiff_vibrations_per_cm": [1517, 3506, 3623, 3883], "bonded_neighbours_Å": {"O104": "H118 0.96, Si81 1.62", "Ta112": "O98 1.90, N117 1.92, Cl114 2.31, Cl113 2.33, Cl116 2.34", "N117": "H119 1.01, H120 1.01, Ta112 1.92", "H118": "O104 0.96"}, "bader_charges_e": {"O104": -1.44, "Ta112": 2.72, "N117": -1.25, "H118": 0.61}, "gap_eV": {"r²SCAN+rVV10": 4.04, "HSE06-D3(BJ)": 5.0}, "band_edges_from_the_vacuum_eV": {"r²SCAN+rVV10": {"highest_filled": -7.7, "lowest_empty": -3.67}, "HSE06-D3(BJ)": {"highest_filled": -8.33, "lowest_empty": -3.33}}, "dipole_e_Å": -0.26, "other_bonds_since_the_reactants": "O104–Ta112 parted"}, {"state": "the leaving gas", "is": "a molecule of HCl", "lengths_Å": {"H108–Cl115": 1.28}, "stiff_vibrations_per_cm": [2969], "bonded_neighbours_Å": {"H108": "Cl115 1.28", "Cl115": "H108 1.28"}, "bader_charges_e": {"H108": 0.29, "Cl115": -0.29}, "homo_lumo_gap_eV": {"r²SCAN+rVV10": 7.77, "HSE06-D3(BJ)": 8.29}}]}, "structures": {"about": "Positions in Å of the reacting groups and the atoms that hold them, with the vacuum along +z. The slab is periodic in its plane, so two bonded atoms may be printed a cell apart. The minima and saddles are r²SCAN+rVV10's.", "the path's start": "Si81 5.11 12.29 12.79; O98 1.24 11.16 13.86; O104 4.90 11.59 14.24; H108 4.51 12.15 14.92; Ta112 1.03 10.89 15.72; Cl113 -0.80 12.25 16.02; Cl114 -0.13 8.93 15.30; Cl115 2.59 12.69 16.11; Cl116 1.31 10.26 17.96; N117 2.94 9.67 15.44; H118 3.64 10.15 14.85; H119 3.39 9.46 16.33; H120 2.76 8.78 14.99", "the saddle": "Si81 5.12 12.26 12.71; O98 1.27 11.11 13.84; O104 4.85 11.60 14.23; H108 3.98 12.10 14.98; Ta112 1.12 10.72 15.71; Cl113 -0.41 12.54 16.07; Cl114 -0.58 9.19 15.44; Cl115 2.92 12.72 15.88; Cl116 1.49 10.44 17.99; N117 2.66 9.51 15.44; H118 4.81 10.63 14.31; H119 3.14 9.02 16.18; H120 2.98 9.17 14.54", "the path's end": "Si81 5.11 12.27 12.73; O98 1.22 11.08 13.88; O104 4.86 11.58 14.22; H108 3.85 12.10 15.12; Ta112 0.98 10.64 15.72; Cl113 -0.45 12.53 16.06; Cl114 -0.72 9.15 15.40; Cl115 2.89 12.66 15.97; Cl116 1.30 10.38 18.01; N117 2.54 9.45 15.50; H118 4.96 10.62 14.30; H119 3.01 8.97 16.26; H120 2.95 9.19 14.61"}, "run_times": ["search for the lowest product with the learned potential PET-MAD and D3(BJ), 2 runs (118 to 120 atoms): 297 to 819 s each on 16 vCPUs (AMD EPYC, Intel Xeon).", "first guesses at the step's saddles with the learned potential PET-MAD and D3(BJ), 2 runs (118 to 120 atoms): 343 to 437 s each on 16 vCPUs (AMD EPYC).", "relaxations with a learned potential, and not DFT, 3 runs (116 to 120 atoms): 34 to 42 s each on one shared H100.", "checks of the proposed structures with the learned potential PET-MAD and D3(BJ), 3 runs (118 to 120 atoms): 40 to 297 s each on 8 vCPUs (AMD EPYC, Intel Xeon).", "r²SCAN+rVV10 relaxation in our DFT code, with the learned potential PET-MAD choosing the steps, 15 runs (112 to 120 atoms): 32 to 133 s each on 16 vCPUs (AMD EPYC, Intel Xeon).", "r²SCAN+rVV10 single point in our DFT code, with a search for lower electronic states, 18 runs (112 to 120 atoms): 43 to 236 s each on 16 vCPUs (AMD EPYC, Intel Xeon).", "r²SCAN+rVV10 relaxation of a molecule in our DFT code, with the learned potential PET-MAD choosing the steps, 3 runs (2 to 6 atoms): 14 to 36 s each on 8 vCPUs (AMD EPYC, Intel Xeon).", "r²SCAN+rVV10 single point of a molecule in our DFT code, with a search for lower electronic states, 3 runs (2 to 6 atoms): 18 to 27 s each on 8 vCPUs (AMD EPYC, Intel Xeon).", "search for the step's paths with the learned potential PET-MAD and D3(BJ) (120 atoms): 6,976 s on 16 vCPUs (AMD EPYC).", "searches for saddles and their ends with a learned potential, and not DFT, 3 runs (120 atoms): 33 to 342 s each on one shared H100.", "turning groups about their bonds, with no energies: 3 s on 4 vCPUs (AMD EPYC).", "r²SCAN+rVV10 search for saddles and their ends in our DFT code, with the learned potential PET-MAD choosing the steps (120 atoms): 1,195 s on 16 vCPUs (AMD EPYC).", "rev-vdW-DF2 single point in our DFT code, with a search for lower electronic states, 2 runs (116 to 118 atoms): 35 to 56 s each on 16 vCPUs (AMD EPYC).", "RPBE single point in our DFT code, with a search for lower electronic states, 2 runs (116 to 118 atoms): 28 to 37 s each on 16 vCPUs (AMD EPYC).", "HSE06-D3(BJ) single point in our DFT code, with a search for lower electronic states (118 atoms): 14 s on one H100.", "ωB97M-V single point in our DFT code, with a search for lower electronic states (118 atoms): 41 s on one H100.", "rev-vdW-DF2 single point of a molecule in our DFT code, with a search for lower electronic states, 2 runs (2 to 4 atoms): 10 to 36 s each on 8 vCPUs (AMD EPYC, Intel Xeon).", "RPBE single point of a molecule in our DFT code, with a search for lower electronic states, 2 runs (2 to 4 atoms): 6 to 20 s each on 8 vCPUs (AMD EPYC, Intel Xeon).", "HSE06-D3(BJ) single point of a molecule in our DFT code, with a search for lower electronic states, 2 runs (2 to 4 atoms): 11 to 32 s each on 8 vCPUs (AMD EPYC, Intel Xeon).", "ωB97M-V single point of a molecule in our DFT code, with a search for lower electronic states, 2 runs (2 to 4 atoms): 31 to 109 s each on 8 vCPUs (AMD EPYC, Intel Xeon).", "HSE06-D3(BJ) single point in our DFT code, with a search for lower electronic states (116 atoms): 18 s on one H200.", "ωB97M-V single point in our DFT code, with a search for lower electronic states (116 atoms): 27 s on one H200.", "rev-vdW-DF2 single points on 4 structures in our DFT code, with a search for lower electronic states (120 atoms): 162 s on 16 vCPUs (AMD EPYC).", "RPBE single points on 4 structures in our DFT code, with a search for lower electronic states (120 atoms): 130 s on 16 vCPUs (AMD EPYC).", "HSE06-D3(BJ) single points on 4 structures in our DFT code, with a search for lower electronic states (120 atoms): 53 s on one H100.", "ωB97M-V single points on 4 structures in our DFT code, with a search for lower electronic states (120 atoms): 6,606 s on 16 vCPUs (Intel Xeon).", "r²SCAN+rVV10 force constants by finite differences in our DFT code, 5 runs (116 to 120 atoms): 588 to 1,763 s each on 16 vCPUs (AMD EPYC, Intel Xeon).", "r²SCAN+rVV10 force constants by finite differences in our DFT code, 2 runs (2 to 4 atoms): 44 to 71 s each on 8 vCPUs (AMD EPYC, Intel Xeon)."]}